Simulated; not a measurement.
{"formula": "Mn2FePd5", "space_group": "I4/mmm", "property": "relaxed structure and formation energy", "method": {"name": "r²SCAN", "program": "dft", "known_error": "On magnetic metals in our tests, it missed measured formation enthalpies by 0.08 eV per atom and volumes by 2% on average. Its competing phases and elements may have used any of our builds. Put on one zero, their energies agreed within 0.13 meV per atom in nine of ten, but about one magnetic run in fifty ended in another state."}, "notes": ["A learned potential took the relaxation's first steps, and DFT finished it. No distortion of lower symmetry was looked for, except any that an order of spins or orbitals brings, so the crystal may be unstable against one.", "The hull is built from a list of measured and predicted phases of these elements, in the same method. Most of those were relaxed by a learned potential and then loosely by DFT, which in a few left the potential's cell as it was.", "In our tests the cohesive energies of 22 transition metals missed by 0.4 eV per atom on average, and a compound carries its elements' errors in proportion.", "The states at the Fermi level are averaged over about 0.1 eV.", "A label such as Pd1 counts that element's sites, in the structure's order.", "Our list of phases has no other structure of this formula, so none was compared.", "r²SCAN puts the magnetic metals Cr, Fe and Co too low in energy beside many of their compounds, so one that has been made can seem unstable, most of all where that element is among its competing phases. In our tests, the formation energies of CoSb, Co₂P, Zr₂Co, HfCo₂, FeGe, FeSi and Cr₃Si lay about 0.1 to 0.2 eV per atom above measured ones, but those of Pt's alloys with Cr or Fe (CrPt₃, FePt, FePt₃ and Fe₃Pt) lay about as far below.", "r²SCAN can give a metal moments that are too large, or that the real one lacks, and can choose the wrong order."], "values": {"formation_energy_eV_per_atom": -0.311, "energy_above_hull_meV_per_atom": 61, "cohesive_energy_eV_per_atom": 4.26, "band_gap_eV": 0.0, "states_at_fermi_level_per_eV_per_atom": 0.56, "unenhanced_sommerfeld_coefficient_mJ_per_K2_per_mol_of_atoms": 1.32, "density_g_per_cm3": 9.92, "volume_Å3_per_atom": 14.6, "magnetic_order": "ferrimagnetic", "kind_of_order_is_decided_in_this_method": true, "net_moment_μB_per_formula_unit": 4.92, "dimensions_of_bonding": 3, "is_polar": false, "nearest_neighbours_Å": {"Fe–Pd": 2.71, "Mn–Pd": 2.71, "Pd–Pd": 2.71}, "neighbours": {"Mn": "10 Pd (8 at 2.71 and 2 at 2.82 Å) and 2 Fe at 2.82 Å [cuboctahedron]", "Fe": "8 Pd at 2.71 Å and 4 Mn at 2.82 Å [cuboctahedron]", "Pd1": "8 Pd at 2.71 Å and 4 Mn at 2.82 Å [cuboctahedron]", "Pd2": "4 Mn at 2.71 Å, 2 Fe at 2.71 Å and 6 Pd (2 at 2.71 and 4 at 2.82 Å) [cuboctahedron]"}, "shortest_distances_of_other_pairs_Å": {"Mn–Mn": 3.67}, "lowest_mixture_of_other_formulas": [{"formula": "MnPd2", "space_group": "Pnma", "share_of_atoms": 0.75, "formation_energy_eV_per_atom": -0.454, "structure_is_from": "the Materials Project"}, {"formula": "FePd2", "space_group": "I4/mmm", "share_of_atoms": 0.15, "formation_energy_eV_per_atom": -0.161, "structure_is_from": "Alexandria"}, {"formula": "Fe3Pd", "space_group": "P4/nmm", "share_of_atoms": 0.1, "formation_energy_eV_per_atom": -0.07, "structure_is_from": "our own calculations"}], "energy_above_that_mixture_meV_per_atom": 61}, "structure": {"cell": {"a": 5.643, "c": 7.335}, "sites": [["Mn", "4c", 0, 0.5, 0], ["Fe", "2a", 0, 0, 0], ["Pd", "2b", 0, 0, 0.5], ["Pd", "8f", 0.25, 0.25, 0.25]], "relaxed_in": "r²SCAN", "before_relaxation": {"source": "a calculated one from the Alexandria database", "space_group": "I4/mmm", "cell": {"a": 5.659, "c": 7.443}, "sites": [["Mn", "4c", 0, 0.5, 0], ["Fe", "2a", 0, 0, 0], ["Pd", "2b", 0, 0, 0.5], ["Pd", "8f", 0.25, 0.25, 0.25]]}}, "notes_on_the_results": {"notes": ["The formation energy is relative to antiferromagnetic δ-Mn (lower in r²SCAN than its usual form), ferromagnetic bcc Fe and fcc Pd (ferromagnetic in r²SCAN, unlike the real metal; the moments lower that metal by about 10 meV per Pd atom)."]}, "run_times": {"relaxation_and_ground_state": ["The learned potential PET-OMat, first guess at the structure, which DFT may not use (8 atoms): 8 s on 4 vCPUs (Intel Xeon).", "r²SCAN single point, 6 runs (spin-polarised): from 9 s (8 atoms, 75 k-points) to 48 s (16 atoms, 192 k-points, light settings) on 4 vCPUs (AMD EPYC), summing to 2.6 min.", "r²SCAN single point, 2 runs (16 atoms, 192 k-points, spin-polarised, light settings): 20 to 29 s each on 16 vCPUs (AMD EPYC).", "r²SCAN relaxation, 2 runs (8 atoms, spin-polarised, 5 steps): 13 s (7×7×7 k-mesh) and 14 s (9×9×9 k-mesh) on 16 vCPUs (AMD EPYC).", "r²SCAN single point, 2 runs (8 atoms, spin-polarised): 38 s (384 k-points, light settings) and 65 s (9×9×9 k-mesh) on 4 vCPUs (AMD EPYC).", "r²SCAN single point (16 atoms, 192 k-points, spin-polarised, light settings): 26 s on 16 vCPUs (AMD EPYC).", "r²SCAN relaxation, 2 runs (8 atoms, spin-polarised): 29 s (9×9×9 k-mesh, 4 steps) and 62 s (7×7×7 k-mesh, 5 steps) on 16 vCPUs (AMD EPYC).", "r²SCAN single point with band energies (8 atoms, 9×9×9 k-mesh, bands at 163 k-points, spin-polarised): 33 s on 16 vCPUs (AMD EPYC).", "Together these used 78 vCPU-minutes."]}}